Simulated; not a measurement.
{"fragment": "SiHCl3", "formula": "SiHCl3", "covered_by": "CH2CHCH2*, 2 in the cell, or 1.7 a nm²", "face": "NiSi(111)", "about": "Part of a network of reactions for the thermal atomic layer deposition of NiSi on itself. The slab was cut from the crystal at rev-vdW-DF2's lattice (a = 5.156, b = 3.364, c = 5.600 Å), and is 8.2 Å thick, with its lowest 57% of atoms held and Ni and Si outermost. In rev-vdW-DF2 it had the lowest surface energy, by only 1 to 3%, of 39 endings of 9 low-index faces that aren't polar, each in its smallest cell, at chemical potentials midway between those of the film's equilibria with its two neighbouring solids. In rev-vdW-DF2's tests of this slab with Cl, CO and an adatom, a finer k-mesh than the energies' moved an energy of adsorption by up to 0.01 eV (0.8%), a wider cell (where the site was the same) by 0.009 eV (0.7%), and more held layers by 0.03 eV (2.3%), where the percentages are of those energies' mean size.", "method": "Plane-wave PAW DFT in our DFT code. rev-vdW-DF2 made the structures and vibrations, from starts that learned potentials proposed, and r²SCAN+rVV10, optB88-vdW and RPBE are single points on those structures. optB88-vdW is close kin to rev-vdW-DF2, so their agreement shows little. RPBE has no dispersion, so it binds large fragments too weakly, to the slab and to each other. A star marks what is adsorbed. Energies are electronic, with no zero-point energy unless they say so. PET-MAD ran with D3 dispersion. The slab is Ni42Si48, with its lowest 51 atoms held, in a cell of 1.16 nm² by 27.5 Å, with a dipole correction. Its k-mesh is 2×2 shifted for structures and 3×3 shifted for energies, which are extrapolated from a Gaussian smearing of 0.2 eV. Each energy had a search for lower electronic states. rev-vdW-DF2's also tested for a magnet, and the other methods have spin only where it found one. In a bond or a structure the slab's atoms are marked (s) and the layer's (l), and z is from the slab's highest atom under the layer alone. Atoms count as bonded within 1.22 times the sum of their covalent radii plus 0.1 Å, and hollows of different stacking aren't told apart. Wavenumbers are with the slab held still, so by the reduced mass the stretch of a bond to one of its atoms is too low, by up to about half where that atom is much the lighter. The layer is held still too, so the stretch of a heavy atom's bond to one of its light atoms can be several times too low. The layer's copies are spectators, and whatever the equation names is added to them. Every structure has that same count, which stay whole on the slab but are arranged anew, and its energy is taken against the layer alone, as its own search arranged it, which needn't be the lowest way. What is added can squeeze the spectators into the rest of a small cell, which can cost more than on a wide face at this coverage. Only a metal atom that is added, bare or in a complex, may bond to spectators, and not if one of its ligands is their like. Any other bond to one counts as another species, and so as another step. Whether such a layer would form, or last at a process's temperature, isn't tested here.", "the_layer_alone_in_rev-vdW-DF2": {"copies_by_their_bonds": {"C to 1 Si (×3)": 2}}, "known_errors": ["Against 9 binding energies of H, O and small molecules on Ru, Rh and Ir, derived from measurements, the mean absolute error was 0.33 eV (29% of the mean size) in rev-vdW-DF2, 0.49 (43%) in r²SCAN+rVV10, 0.33 (29%) in optB88-vdW and 0.29 (25%) in RPBE. In rev-vdW-DF2, all of them were too strong. RPBE's error is mostly that of NH₃ and two alkanes, which it binds too weakly or not at all. In rev-vdW-DF2, 7 differences between them of over 0.2 eV (0.61 on average) were 25% off, and 100% had the right sign. So rev-vdW-DF2 missed our pass mark (0.2 eV and 25%, with differences under 50% off and 85% right in sign). Trends between faces are barely tested. No measured case had a halogen, a precursor or a large ligand, or was on Mo or a compound.", "That check is of clean faces. Among spectators only two values were checked, water's binding among O on Ru and CO's barrier to burning among O on Rh (with 0.44 of a layer, against the measured 0.5), and the mean absolute error was 0.18 eV (20% of the mean size) in rev-vdW-DF2, 0.33 (37%) in r²SCAN+rVV10, 0.18 (21%) in optB88-vdW and 0.27 (30%) in RPBE. These are too few for a pass.", "A lower arrangement may exist. A fragment that is no step's reactant has seldom had such a start.", "Of 161 random states and tops on covered faces, a search twice as long from another seed found one lower by over 0.1 eV for 29 (18%), by 1.12 eV at most, and only a higher one for 25. It found one for 1 of the 2 that had none.", "In 14 random cases with no spin in the narrower cells, VASP's r²SCAN+rVV10 gave the saddles' heights over their two ends within 0.008 eV of this program's on average (1.0% of their mean size), and 0.04 eV at worst."], "search": "The learned potential PET-MAD relaxed 56 starts, and then 32 changes to the lowest. The starts brought the free molecule down onto the layer or into a hole in it, or took its poses from the clean face, so a lower form may lie behind a barrier. Another learned potential relaxed the lowest again. DFT relaxed 6 of the proposed structures.", "reaction": "SiHCl3(g) → SiHCl3*", "its_energy_eV": {"covered": {"rev-vdW-DF2": -0.44, "r²SCAN+rVV10": -0.46, "optB88-vdW": -0.58, "RPBE": 0.26, "range": "0.84 eV, 193% of their mean size (0.14 eV without RPBE)", "signs": "differ, but only by RPBE's"}, "clean": {"rev-vdW-DF2": -0.4, "r²SCAN+rVV10": -0.42, "optB88-vdW": -0.5, "RPBE": 0.21}}, "rise_from_the_clean_face_eV": {"rev-vdW-DF2": -0.04, "r²SCAN+rVV10": -0.04, "optB88-vdW": -0.08, "RPBE": 0.05, "range": "0.13 eV, of values near zero (0.04 eV without RPBE)", "signs": "differ, but only by RPBE's"}, "in_rev-vdW-DF2": {"bonded": "it lies clear of the slab", "bonded_on_the_clean_face": "no bond to the slab", "bonds_to_the_slab_Å": "none, and the nearest contact is 3.58 Å", "own_bonds_Å": {"Cl1–Si2": 2.05, "Si2–H3": 1.48, "Si2–Cl4": 2.04, "Si2–Cl5": 2.05}, "bader_charge_e": -0.04, "bader_charges_e": {"Cl1": -0.74, "Si2": 2.8, "H3": -0.62, "Cl4": -0.74, "Cl5": -0.74}, "work_function_eV": {"the_layer_alone": 4.2, "with_it": 3.95}, "wavenumbers_cm-1": "15 22 31 34 40 45 163 164 231 465 559 565 763 769 2230", "to_the_nearest_spectators_Å": ["Cl4–H(l) 3.07", "Cl1–H(l) 3.12"], "structure_Å": "Cl1 0.00 0.00 3.49; Si2 -1.71 -1.02 3.98; H3 -2.01 -0.79 5.41; Cl4 -1.43 -3.02 3.66; Cl5 -3.27 -0.34 2.85; H(l) 0.87 -4.53 2.29; H(l) 2.53 -0.58 1.76"}, "run_times": ["a search for a fragment's layers with the learned potential PET-MAD (154 atoms): 4,420 s on 16 vCPUs (AMD EPYC).", "anneals by molecular dynamics, and relaxations with a learned potential, and not DFT (106 atoms): 54 s on one shared H100.", "relaxations with a learned potential, and not DFT, 2 runs (106 to 111 atoms): 1 to 2 s each on one shared H100.", "rev-vdW-DF2 relaxation of a slab in our DFT code, 9 runs (106 to 111 atoms): 80 to 774 s each on 16 vCPUs (AMD EPYC, Intel Xeon).", "rev-vdW-DF2 single point on a slab in our DFT code, with a search for lower electronic states, 3 runs (106 to 111 atoms): 76 to 421 s each on 16 vCPUs (AMD EPYC, Intel Xeon).", "a search for a fragment's poses with the learned potential PET-MAD (95 atoms): 574 s on 16 vCPUs (AMD EPYC).", "a search for a fragment's poses among spectators with the learned potential PET-MAD (111 atoms): 358 s on 16 vCPUs (Intel Xeon).", "r²SCAN+rVV10 single point on a slab in our DFT code, with a search for lower electronic states, 2 runs (106 to 111 atoms): 193 to 198 s each on 16 vCPUs (AMD EPYC).", "optB88-vdW single point on a slab in our DFT code, with a search for lower electronic states, 2 runs (106 to 111 atoms): 52 to 206 s each on 16 vCPUs (AMD EPYC, Intel Xeon).", "RPBE single point on a slab in our DFT code, with a search for lower electronic states, 2 runs (106 to 111 atoms): 44 to 72 s each on 16 vCPUs (AMD EPYC).", "rev-vdW-DF2 force constants of an adsorbate by finite differences in our DFT code (111 atoms): 1,489 s on 16 vCPUs (Intel Xeon)."]}